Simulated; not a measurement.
{"formula": "HfZr2NiRu2Al3", "space_group": "Amm2", "property": "optical response and colour of a metal", "method": {"name": "r²SCAN", "program": "dft", "known_error": "In our tests on 21 metals, its reflectance near 633 nm missed the measured one by 4 percentage points in the median, but by 19 to 28 in copper, TiN and AuAl₂, and in an earlier test by 38 in VN."}, "notes": ["The spectrum is that of independent particles, without local fields or spin–orbit coupling. The free electrons' damping isn't calculated, but taken as 0.1 eV. The transitions between bands are smeared by 0.1 eV, and their lifetimes, which would smooth peaks and dips, are left out.", "A reflectance is a flat surface's at normal incidence, and the colour is that of its mirror reflection in daylight. They and ε are means over polarisations. The film is free-standing and has that mean ε, and the sunlight is AM1.5G. The sphere is far smaller than the wavelength, and a value for a range is a mean over photon energy.", "The lowest plasmon is taken as the first energy at which ε₁ rises through zero with an ε₂ under 2, or under 5 if that zero is sharp. The strongest peak of energy loss can lie far higher. Over 8 eV ε₁ often grazes zero, so the plasmon can be many eV wide, and another zero could have counted. Its energy hasn't been tested against measurement."], "structure": {"cell": {"a": 3.37, "b": 12.317, "c": 7.158}, "sites": [["Hf", "2a", 0, 0, 0], ["Zr", "4d", 0, 0.2027, 0.3957], ["Ni", "2a", 0, 0, 0.598], ["Ru", "4e", 0.5, 0.1651, 0.0974], ["Al", "2b", 0.5, 0, 0.3501], ["Al", "4e", 0.5, 0.123, 0.7216]], "relaxed_in": "r²SCAN", "starting_structure": "a calculated one from the Open Quantum Materials Database"}, "values": {"unscreened_plasma_energy_of_free_electrons_eV": 3.31, "least_unscreened_plasma_energy_over_polarisations_eV": 2.18, "polarisation_of_plasmon_and_onset": "along a", "lowest_plasmon_eV": 16.91, "interband_onset_eV": null, "reflectance_percent": {"450 nm": 53, "550 nm": 54, "633 nm": 56, "650 nm": 56}, "permittivity_at_633_nm": {"ε1": 1.4, "ε2": 24}, "interband_ε2": {"0.5 eV": 60, "0.75 eV": 45, "1 eV": 32, "1.25 eV": 33, "1.5 eV": 39, "2 eV": 23, "3 eV": 18, "5 eV": 9.0}, "colour_CIELAB": {"L*": 79, "a*": -1, "b*": 1, "C*": 1}, "sunlight_absorbed_by_an_opaque_piece_percent": 42, "daylight_through_a_10_nm_film_percent": 19, "width_of_hyperbolic_range_eV": 0.0, "absorption_of_a_small_sphere_in_water_um2_per_um3": {"400 to 700 nm": 12, "700 to 1350 nm": 4.1}, "mean_interband_ε2_from_800_to_2500_nm": 40}, "ground_state": {"method": "r²SCAN", "program": "dft", "energy_above_hull_meV_per_atom": 62, "magnetic_order": "none"}, "notes_on_the_results": {"notes": ["The free electrons' plasma energy is 3.31 eV (4.8 along a, 2.2 along b and 2.2 along c). The plasmon is given for light polarised along a, where the crystal conducts best. That polarisation's ε₁ first rises through zero at 1.24 eV, but with an ε₂ of 27 that is too damped to count as a plasmon. The lowest zero that is sharp, or has little loss, is the plasmon at 16.91 eV.", "Up to 8 eV, the mean ε₂ of the transitions between bands has a local peak of 41 at 1.4 eV. For light polarised along a, the ε₂ of the transitions between bands is already over 1 at 0.3 eV, the lowest energy that is looked at, so no onset is given. A clear window, in which it stays under 1 just above the plasmon, is looked for only where the plasmon lies under 5 eV.", "At 633 nm, depending on the polarisation, it reflects 54% along a, 57% along b and 55% along c, a contrast of 3 points.", "The absorption of a small sphere of it in water has no strong, clear peak between 0.5 and 5 eV, but rises to 59 μm² per μm³ by 5 eV. The sphere's plasmon needs ε₁ near −3.5 and a small ε₂.", "From 0.3 eV, the lowest energy that is looked at, to 1.24 eV, ε₁ is negative for one polarisation and positive for another, and that is the widest of several such stretches. But to count as hyperbolic it has to be larger in size than ε₂ in both, and no such range is 0.05 eV wide. Within that stretch it comes nearest at 1.00 eV, where ε is −12 + 31i along a, 11 + 36i along b and 13 + 33i along c."]}, "run_times": {"this_property": ["r²SCAN single point with independent-particle optics (9 atoms, 396 k-points, 99-point k-mesh for the optics, 131 bands, k·p interpolation between the k-points): 1.9 min on 4 vCPUs (Intel Xeon)."]}}